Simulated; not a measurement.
{"material": "Pd₅In₃ on Ge(001)", "family": "metallic compounds on silicon and germanium", "design": {"semiconductor": "Ge", "face": "(001)", "contact": "Pd5In3"}, "name": "Pd₅In₃ on Ge(001)", "semiconductor": "Ge", "semiconductor_face": "(001)", "contact": "Pd5In3", "contact_structure": "relaxed from COD 1539292", "contact_space_group": "Pbam", "spin": "none, so any magnetic order is left out", "terminating_element": null, "segregated_element": null, "method": "Periodic cells of alternating semiconductor and contact, each with two interfaces and its own orientation of the contact, which takes the strain. The learned potential PET-MAD chose each cell's endings and arrangement. Our DFT code then relaxed all but the semiconductor's middle in r²SCAN (PAW, 480 eV). A barrier joins r²SCAN's Fermi level to the bulk's HSE06 band edges through the electrostatic potential in that middle, with spin–orbit coupling in the valence edge. It and the interface energy are means of the cell's two interfaces. The interface energy is against the bulk semiconductor and the strained contact, whose strain energy is the learned potential's, at the chemical potentials given, which are in the middle of any range that is left free, and against the pure element for any added atoms. That with no reservoir has each cell at the potentials that favour it least, of those that the two crystals allow. A relaxation has settled once its forces are under 0.12 eV/Å and the next step promises under 0.03 eV, or once they are under 0.35 eV/Å and two steps have gained under 0.03 eV.", "check_against_measurements": {"summary": "This method failed its comparison with measurements on such contacts. Against published barriers of 12 compound contacts on Si and Ge, half of them sputtered nitrides and most with one reading, it was 0.30 eV off (root mean square). The difference between two contacts was 0.36 eV off, which is worse than the 0.26 eV of predicting none, and had the right sign in only 7 of 18 pairs that differ by 0.2 eV or more. Three of the nitrides, including the worst miss, had an amorphous layer at the interface, which the calculation lacks, but it fails without them too. SiGe and interface energies are unchecked. So these values are this method's, and aren't known to be a real contact's.", "properties": {}}, "known_limit": "In the comparison with measurements, six of the seven contacts on Ge whose electron barriers were calculated under 0.35 eV measure 0.49 to 0.60 eV. So a low calculated electron barrier on Ge, or a high one for holes, is probably not a real contact's.", "notes": ["every interface is clean and at 0 K; the search lets the outer 3 to 4 Å of each crystal mix, which for a reactive metal can take up most or all of the contact, as that may be only 11 Å thick", "the search is short and can miss the lowest arrangement, and the barriers have no image lowering or band bending", "the k-mesh is shifted to leave out the zone's centre, so states at a band's very edge aren't sampled; a negative barrier means that the Fermi level lies in the band, and its size is rough", "VASP supplied the band edges' small steps from the k-mesh to the true extrema, and the spin–orbit shift"], "caution": "Some of these results are doubtful; see the notes after them.", "electron_barrier_eV": 0.64, "hole_barrier_eV": 0.01, "hse06_band_gap_eV": 0.65, "interface_energy_J_per_m2": 0.62, "interface_energy_with_no_reservoir_J_per_m2": 0.92, "values_are": "means over the cells", "cells_without_a_result": 0, "barrier_standard_error_eV": 0.1, "barrier_standard_error_is": "from the 0.14 eV by which such a contact's cells usually scatter", "chemical_potentials_against_the_elements_eV": {"Ge": 0.0, "Pd": -0.47, "In": -0.78}, "cells": [{"contact_face": "(010)", "contact_strains_percent": [0.3, 0.3], "area_angstrom2": 96.6, "formula": "Ge112In24Pd50", "electron_barrier_eV": 0.65, "hole_barrier_eV": -0.0, "interface_energy_J_per_m2": 0.68, "k_mesh": [6, 2, 1], "largest_force_eV_per_angstrom": 0.075, "relaxation_settled": true, "thickest_mixed_layer_angstrom": 1.6, "contact_atoms": 74, "contact_atoms_over_3.6_angstrom_from_the_semiconductors": 40, "structure_from_the_learned_potential": {"lattice_angstrom": [[4.013, 4.013, 0.0], [-12.04, 12.04, 0.0], [4.129, -1.447, 39.1]], "species": ["In", "Pd", "In", "In", "In", "Pd", "Pd", "Pd", "Pd", "Pd", "Pd", "Pd", "In", "In", "In", "In", "Pd", "Pd", "Pd", "Pd", "Pd", "Pd", "Pd", "Pd", "Ge", "Ge", "Ge", "Ge", "Ge", "Ge", "Ge", "Ge", "Pd", "Ge", "Ge", "Ge", "Ge", "Ge", "Ge", "Ge", "Ge", "Ge", "Ge", "Ge", "Ge", "Ge", "Ge", "Ge", "Ge", "Ge", "Ge", "Ge", "Ge", "Ge", "Ge", "Ge", "Ge", "Ge", "Ge", "Ge", "Ge", "Ge", "Ge", "Ge", "Ge", "Ge", "Ge", "Ge", "Ge", "Ge", "Ge", "Ge", "Ge", "Ge", "Ge", "Ge", "Ge", "Ge", "Ge", "Ge", "Ge", "Ge", "Ge", "Ge", "Ge", "Ge", "Ge", "Ge", "Ge", "Ge", "Ge", "Ge", "Ge", "Ge", "Ge", "Ge", "Ge", "Ge", "Ge", "Ge", "Ge", "Ge", "Ge", "Ge", "Ge", "Ge", "Ge", "Ge", "Ge", "Ge", "Ge", "Ge", "Ge", "Ge", "Ge", "Ge", "Ge", "Ge", "Ge", "Ge", "Ge", "Ge", "Ge", "Ge", "Ge", "Ge", "Ge", "Ge", "Ge", "Pd", "Ge", "Ge", "Ge", "Ge", "Ge", "Ge", "Ge", "Ge", "Pd", "Pd", "Pd", "Pd", "Pd", "Pd", "Pd", "Pd", "In", "In", "In", "In", "Pd", "Pd", "Pd", "Pd", "Pd", "Pd", "In", "In", "In", "Pd", "In", "Pd", "Pd", "Pd", "Pd", "Pd", "In", "In", "In", "In", "Pd", "Pd", "Pd", "Pd", "Pd", "Pd", "Pd", "Pd", "In", "In", "In", "In", "Pd", "Pd", "Pd", "Pd"], "cartesian_positions_angstrom": [[-0.101, 2.476, -16.999], [-1.111, 7.522, -16.943], [-6.136, 8.567, -16.91], [-9.112, 11.536, -16.948], [-3.118, 5.514, -16.89], [1.941, 4.505, -16.851], [-4.102, 10.574, -16.78], [-7.088, 13.548, -16.804], [-9.831, 13.821, -15.75], [-0.801, 4.755, -15.74], [-3.859, 7.817, -15.685], [-6.808, 10.892, -15.638], [1.037, 6.674, -15.286], [-7.877, 15.684, -15.275], [-4.85, 12.851, -15.224], [-1.864, 9.824, -15.18], [-0.459, 2.133, -14.278], [-1.583, 7.315, -14.177], [-9.295, 11.489, -14.136], [-6.143, 8.428, -14.103], [-3.224, 5.109, -14.067], [1.559, 4.094, -13.996], [-4.266, 10.473, -13.883], [-7.291, 13.409, -13.634], [-0.92, 4.498, -13.278], [-10.069, 13.714, -13.253], [-6.756, 10.958, -13.15], [-3.825, 7.861, -13.07], [-0.243, 7.789, -12.294], [-9.286, 9.947, -12.232], [3.197, 4.669, -12.245], [-7.494, 8.27, -12.081], [0.123, 2.861, -11.6], [-8.194, 14.424, -11.417], [-3.906, 9.873, -11.365], [-3.97, 6.02, -11.309], [0.035, 5.633, -11.12], [-6.122, 9.882, -10.26], [-1.771, 2.03, -10.018], [-6.177, 14.164, -9.974], [1.832, 2.126, -9.964], [-5.973, 5.998, -9.877], [-2.015, 5.997, -9.815], [-6.071, 11.979, -8.751], [-10.047, 12.138, -8.55], [-6.018, 8.071, -8.546], [2.109, 4.076, -8.5], [-2.012, 3.974, -8.472], [-1.994, 8.021, -8.445], [-4.074, 12.042, -7.204], [-8.0, 12.042, -7.182], [0.048, 4.035, -7.118], [-4.036, 8.047, -7.078], [-11.991, 12.045, -7.051], [0.009, 7.999, -7.041], [-8.041, 10.03, -5.728], [-8.013, 14.022, -5.686], [-4.012, 6.027, -5.67], [-4.021, 10.073, -5.694], [0.013, 2.031, -5.675], [-0.002, 5.998, -5.652], [-2.007, 10.033, -4.257], [-6.02, 10.033, -4.257], [2.007, 6.02, -4.257], [-2.007, 6.02, -4.257], [-6.02, 14.047, -4.257], [2.007, 2.007, -4.257], [-6.02, 8.027, -2.838], [-6.02, 12.04, -2.838], [-2.007, 4.013, -2.838], [-2.007, 8.027, -2.838], [-10.033, 12.04, -2.838], [2.007, 4.013, -2.838], [0.0, 8.027, -1.419], [-4.013, 8.027, -1.419], [4.013, 4.013, -1.419], [0.0, 4.013, -1.419], [-4.013, 12.04, -1.419], [-8.027, 12.04, -1.419], [-4.013, 6.02, 0.0], [-4.013, 10.033, 0.0], [0.0, 2.007, 0.0], [0.0, 6.02, 0.0], [-8.027, 10.033, 0.0], [-8.027, 14.047, 0.0], [2.007, 6.02, 1.419], [-2.007, 6.02, 1.419], [-6.02, 14.047, 1.419], [2.007, 2.007, 1.419], [-2.007, 10.033, 1.419], [-6.02, 10.033, 1.419], [-2.007, 4.013, 2.838], [-2.007, 8.027, 2.838], [-10.033, 12.04, 2.838], [2.007, 4.013, 2.838], [-6.02, 8.027, 2.838], [-6.02, 12.04, 2.838], [4.013, 4.013, 4.257], [0.0, 4.013, 4.257], [-4.013, 12.04, 4.257], [-8.027, 12.04, 4.257], [0.0, 8.027, 4.257], [-4.013, 8.027, 4.257], [-0.059, 2.008, 5.668], [0.01, 6.022, 5.721], [-8.041, 10.017, 5.673], [-8.019, 14.044, 5.665], [-3.991, 6.029, 5.708], [-4.009, 10.039, 5.675], [-10.069, 14.028, 7.007], [-6.031, 9.939, 7.076], [-6.026, 14.038, 7.11], [-6.021, 6.111, 7.11], [-1.985, 6.04, 7.182], [2.006, 6.015, 7.198], [-6.07, 11.94, 8.421], [-2.043, 8.146, 8.517], [-10.073, 12.093, 8.488], [2.037, 3.891, 8.516], [-1.988, 4.035, 8.672], [-5.974, 8.046, 8.68], [-8.048, 12.084, 9.88], [-4.094, 4.437, 9.938], [-4.136, 11.972, 9.909], [-8.022, 15.826, 9.981], [0.11, 3.86, 10.017], [-3.889, 8.085, 10.18], [-8.834, 10.035, 11.0], [-0.209, 1.79, 11.342], [-3.239, 6.098, 11.504], [-7.351, 13.919, 11.498], [-4.072, 10.228, 11.642], [0.66, 5.327, 11.954], [-0.898, 7.25, 11.973], [-10.438, 13.369, 12.938], [-1.845, 4.431, 13.021], [-4.795, 7.208, 13.043], [-7.592, 10.226, 13.043], [-1.492, 1.921, 13.5], [-7.179, 7.601, 13.592], [-8.127, 12.807, 13.61], [-5.275, 9.686, 13.681], [-10.232, 10.913, 13.694], [0.622, 3.723, 13.846], [-4.263, 4.783, 13.885], [-2.338, 6.856, 13.986], [3.231, 3.33, 14.781], [-5.711, 12.29, 14.845], [-2.8, 9.297, 15.068], [0.185, 6.25, 15.116], [1.251, 1.331, 15.355], [-7.751, 10.38, 15.43], [-1.766, 4.303, 15.506], [-4.739, 7.331, 15.532], [-8.015, 13.117, 16.506], [-5.03, 10.103, 16.577], [-1.022, 1.994, 16.576], [-10.069, 11.077, 16.561], [-7.053, 8.075, 16.613], [1.018, 4.001, 16.648], [-4.041, 5.028, 16.726], [-2.016, 7.047, 16.723], [-5.304, 12.831, 17.807], [3.736, 3.764, 17.818], [0.758, 6.766, 17.905], [-2.302, 9.832, 17.884], [-7.226, 10.905, 18.185], [1.826, 1.829, 18.188], [-1.181, 4.846, 18.268], [-4.22, 7.897, 18.253], [-9.737, 11.372, 19.345], [-0.687, 2.339, 19.332], [-3.7, 5.372, 19.432], [-6.729, 8.38, 19.374], [-7.725, 13.381, 19.391], [1.318, 4.354, 19.483], [-1.697, 7.387, 19.49], [-4.724, 10.397, 19.434], [-5.205, 12.9, 20.574], [3.841, 3.854, 20.579], [0.811, 6.891, 20.647], [-2.196, 9.9, 20.626], [-7.287, 10.776, 20.94], [1.724, 1.783, 20.957], [-1.281, 4.798, 21.019], [-4.296, 7.796, 20.978]]}, "structure_relaxed_in_r2scan": {"lattice_angstrom": [[4.013, 4.013, 0.0], [-12.04, 12.04, 0.0], [4.121, -1.398, 39.076]], "species": ["In", "Pd", "In", "In", "In", "Pd", "Pd", "Pd", "Pd", "Pd", "Pd", "Pd", "In", "In", "In", "In", "Pd", "Pd", "Pd", "Pd", "Pd", "Pd", "Pd", "Pd", "Ge", "Ge", "Ge", "Ge", "Ge", "Ge", "Ge", "Ge", "Pd", "Ge", "Ge", "Ge", "Ge", "Ge", "Ge", "Ge", "Ge", "Ge", "Ge", "Ge", "Ge", "Ge", "Ge", "Ge", "Ge", "Ge", "Ge", "Ge", "Ge", "Ge", "Ge", "Ge", "Ge", "Ge", "Ge", "Ge", "Ge", "Ge", "Ge", "Ge", "Ge", "Ge", "Ge", "Ge", "Ge", "Ge", "Ge", "Ge", "Ge", "Ge", "Ge", "Ge", "Ge", "Ge", "Ge", "Ge", "Ge", "Ge", "Ge", "Ge", "Ge", "Ge", "Ge", "Ge", "Ge", "Ge", "Ge", "Ge", "Ge", "Ge", "Ge", "Ge", "Ge", "Ge", "Ge", "Ge", "Ge", "Ge", "Ge", "Ge", "Ge", "Ge", "Ge", "Ge", "Ge", "Ge", "Ge", "Ge", "Ge", "Ge", "Ge", "Ge", "Ge", "Ge", "Ge", "Ge", "Ge", "Ge", "Ge", "Ge", "Ge", "Ge", "Ge", "Ge", "Ge", "Pd", "Ge", "Ge", "Ge", "Ge", "Ge", "Ge", "Ge", "Ge", "Pd", "Pd", "Pd", "Pd", "Pd", "Pd", "Pd", "Pd", "In", "In", "In", "In", "Pd", "Pd", "Pd", "Pd", "Pd", "Pd", "In", "In", "In", "Pd", "In", "Pd", "Pd", "Pd", "Pd", "Pd", "In", "In", "In", "In", "Pd", "Pd", "Pd", "Pd", "Pd", "Pd", "Pd", "Pd", "In", "In", "In", "In", "Pd", "Pd", "Pd", "Pd"], "cartesian_positions_angstrom": [[-0.089, 2.447, -16.966], [-1.109, 7.491, -16.954], [-6.14, 8.544, -16.904], [-9.088, 11.482, -16.899], [-3.101, 5.469, -16.897], [1.934, 4.479, -16.85], [-4.093, 10.53, -16.769], [-7.073, 13.498, -16.793], [-9.814, 13.773, -15.735], [-0.775, 4.727, -15.727], [-3.858, 7.78, -15.712], [-6.797, 10.855, -15.575], [1.04, 6.66, -15.267], [-7.873, 15.65, -15.277], [-4.851, 12.813, -15.181], [-1.844, 9.816, -15.203], [-0.434, 2.078, -14.285], [-1.597, 7.357, -14.165], [-9.306, 11.448, -14.098], [-6.131, 8.386, -14.128], [-3.202, 5.116, -14.135], [1.544, 4.066, -13.988], [-4.247, 10.413, -13.891], [-7.352, 13.409, -13.599], [-0.97, 4.416, -13.221], [-10.067, 13.68, -13.202], [-6.693, 10.909, -13.031], [-3.824, 7.871, -13.036], [-0.225, 7.893, -12.307], [-9.344, 9.885, -12.206], [3.188, 4.616, -12.254], [-7.524, 8.242, -12.142], [0.115, 2.777, -11.589], [-8.178, 14.42, -11.349], [-3.929, 9.887, -11.336], [-3.992, 6.085, -11.238], [0.034, 5.722, -11.179], [-6.158, 9.95, -10.258], [-1.775, 2.051, -10.003], [-6.15, 14.152, -9.922], [1.832, 2.125, -9.934], [-5.994, 6.038, -9.842], [-1.993, 6.035, -9.82], [-6.062, 11.988, -8.701], [-10.045, 12.146, -8.528], [-6.053, 8.111, -8.539], [2.088, 4.089, -8.495], [-2.015, 4.004, -8.481], [-1.997, 8.043, -8.44], [-4.073, 12.049, -7.168], [-8.002, 12.058, -7.155], [0.036, 4.05, -7.11], [-4.051, 8.055, -7.09], [-12.005, 12.054, -7.049], [0.006, 8.016, -7.047], [-8.044, 10.042, -5.714], [-8.013, 14.037, -5.679], [-4.011, 6.038, -5.674], [-4.021, 10.065, -5.688], [0.013, 2.039, -5.674], [-0.003, 6.016, -5.651], [-2.007, 10.033, -4.257], [-6.02, 10.033, -4.257], [2.007, 6.02, -4.257], [-2.007, 6.02, -4.257], [-6.02, 14.047, -4.257], [2.007, 2.007, -4.257], [-6.02, 8.027, -2.838], [-6.02, 12.04, -2.838], [-2.007, 4.013, -2.838], [-2.007, 8.027, -2.838], [-10.033, 12.04, -2.838], [2.007, 4.013, -2.838], [0.0, 8.027, -1.419], [-4.013, 8.027, -1.419], [4.013, 4.013, -1.419], [0.0, 4.013, -1.419], [-4.013, 12.04, -1.419], [-8.027, 12.04, -1.419], [-4.013, 6.02, 0.0], [-4.013, 10.033, 0.0], [0.0, 2.007, 0.0], [0.0, 6.02, 0.0], [-8.027, 10.033, 0.0], [-8.027, 14.047, 0.0], [2.007, 6.02, 1.419], [-2.007, 6.02, 1.419], [-6.02, 14.047, 1.419], [2.007, 2.007, 1.419], [-2.007, 10.033, 1.419], [-6.02, 10.033, 1.419], [-2.007, 4.013, 2.838], [-2.007, 8.027, 2.838], [-10.033, 12.04, 2.838], [2.007, 4.013, 2.838], [-6.02, 8.027, 2.838], [-6.02, 12.04, 2.838], [4.013, 4.013, 4.257], [0.0, 4.013, 4.257], [-4.013, 12.04, 4.257], [-8.027, 12.04, 4.257], [0.0, 8.027, 4.257], [-4.013, 8.027, 4.257], [-0.046, 2.01, 5.658], [0.016, 6.019, 5.717], [-8.048, 10.019, 5.67], [-8.015, 14.043, 5.666], [-3.996, 6.029, 5.701], [-4.009, 10.038, 5.671], [-10.066, 14.03, 7.0], [-6.032, 9.945, 7.062], [-6.023, 14.048, 7.119], [-6.02, 6.094, 7.103], [-1.99, 6.03, 7.162], [2.024, 6.004, 7.173], [-6.073, 11.943, 8.407], [-2.029, 8.118, 8.512], [-10.077, 12.111, 8.495], [2.038, 3.895, 8.499], [-1.984, 4.014, 8.635], [-5.976, 8.046, 8.654], [-8.038, 12.083, 9.868], [-4.063, 4.421, 9.934], [-4.13, 11.98, 9.895], [-8.032, 15.839, 9.98], [0.103, 3.895, 9.988], [-3.907, 8.083, 10.135], [-8.824, 10.047, 10.983], [-0.207, 1.833, 11.304], [-3.267, 6.115, 11.497], [-7.348, 13.918, 11.466], [-4.106, 10.201, 11.608], [0.662, 5.333, 11.936], [-0.884, 7.237, 12.02], [-10.441, 13.394, 12.9], [-1.826, 4.425, 12.898], [-4.827, 7.221, 13.01], [-7.58, 10.278, 13.017], [-1.483, 1.926, 13.494], [-7.196, 7.582, 13.558], [-8.124, 12.842, 13.629], [-5.284, 9.673, 13.673], [-10.215, 10.936, 13.69], [0.67, 3.693, 13.839], [-4.282, 4.815, 13.926], [-2.368, 6.872, 13.984], [3.252, 3.352, 14.752], [-5.717, 12.305, 14.857], [-2.812, 9.305, 15.086], [0.185, 6.25, 15.066], [1.298, 1.317, 15.359], [-7.743, 10.385, 15.427], [-1.77, 4.311, 15.447], [-4.742, 7.318, 15.548], [-8.021, 13.11, 16.55], [-5.035, 10.106, 16.611], [-1.012, 1.99, 16.496], [-10.068, 11.057, 16.554], [-7.065, 8.081, 16.599], [1.002, 4.0, 16.637], [-4.033, 5.014, 16.734], [-2.005, 7.034, 16.713], [-5.304, 12.83, 17.842], [3.734, 3.775, 17.803], [0.791, 6.747, 17.88], [-2.298, 9.844, 17.878], [-7.228, 10.903, 18.188], [1.83, 1.834, 18.169], [-1.18, 4.852, 18.244], [-4.209, 7.901, 18.245], [-9.743, 11.371, 19.318], [-0.693, 2.331, 19.268], [-3.706, 5.37, 19.418], [-6.736, 8.377, 19.353], [-7.736, 13.374, 19.422], [1.305, 4.344, 19.479], [-1.697, 7.38, 19.485], [-4.726, 10.389, 19.474], [-5.198, 12.915, 20.584], [3.838, 3.869, 20.561], [0.813, 6.896, 20.622], [-2.19, 9.902, 20.628], [-7.274, 10.783, 20.952], [1.73, 1.781, 20.941], [-1.285, 4.811, 21.002], [-4.301, 7.803, 20.962]]}}, {"contact_face": "(010)", "contact_strains_percent": [6.4, -5.5], "area_angstrom2": 96.6, "formula": "Ge106In40Pd72", "electron_barrier_eV": 0.62, "hole_barrier_eV": 0.03, "interface_energy_J_per_m2": 0.57, "rough_electron_barriers_at_the_semiconductors_upper_and_lower_faces_from_the_field_in_its_middle_eV": [0.69, 0.56], "k_mesh": [4, 2, 1], "largest_force_eV_per_angstrom": 0.051, "relaxation_settled": true, "thickest_mixed_layer_angstrom": 0.0, "contact_atoms": 112, "contact_atoms_over_3.6_angstrom_from_the_semiconductors": 80, "structure_from_the_learned_potential": {"lattice_angstrom": [[8.027, 0.0, 0.0], [0.0, 12.04, 0.0], [-4.044, 0.076, 44.838]], "species": ["Pd", "Pd", "Pd", "Pd", "In", "In", "In", "In", "Pd", "Pd", "Pd", "Pd", "Pd", "Pd", "Pd", "Pd", "In", "In", "In", "In", "Pd", "Pd", "Pd", "Pd", "Ge", "Ge", "Ge", "Ge", "Ge", "Ge", "Ge", "Ge", "Ge", "Ge", "Ge", "Ge", "Ge", "Ge", "Ge", "Ge", "Ge", "Ge", "Ge", "Ge", "Ge", "Ge", "Ge", "Ge", "Ge", "Ge", "Ge", "Ge", "Ge", "Ge", "Ge", "Ge", "Ge", "Ge", "Ge", "Ge", "Ge", "Ge", "Ge", "Ge", "Ge", "Ge", "Ge", "Ge", "Ge", "Ge", "Ge", "Ge", "Ge", "Ge", "Ge", "Ge", "Ge", "Ge", "Ge", "Ge", "Ge", "Ge", "Ge", "Ge", "Ge", "Ge", "Ge", "Ge", "Ge", "Ge", "Ge", "Ge", "Ge", "Ge", "Ge", "Ge", "Ge", "Ge", "Ge", "Ge", "Ge", "Ge", "Ge", "Ge", "Ge", "Ge", "Ge", "Ge", "Ge", "Ge", "Ge", "Ge", "Ge", "Ge", "Ge", "Ge", "Ge", "Ge", "Ge", "Ge", "Ge", "Ge", "Ge", "Ge", "Ge", "Ge", "Ge", "Ge", "Ge", "Ge", "Pd", "Pd", "Pd", "Pd", "Pd", "Pd", "Pd", "Pd", "In", "In", "In", "In", "Pd", "Pd", "Pd", "Pd", "Pd", "Pd", "Pd", "Pd", "In", "In", "In", "In", "Pd", "Pd", "Pd", "Pd", "In", "In", "In", "In", "Pd", "Pd", "Pd", "Pd", "Pd", "Pd", "Pd", "Pd", "In", "In", "In", "In", "Pd", "Pd", "Pd", "Pd", "In", "In", "In", "In", "Pd", "Pd", "Pd", "Pd", "Pd", "Pd", "Pd", "Pd", "In", "In", "In", "In", "Pd", "Pd", "Pd", "Pd", "Pd", "Pd", "Pd", "Pd", "In", "In", "In", "In", "Pd", "Pd", "Pd", "Pd", "Pd", "Pd", "Pd", "Pd", "In", "In", "In", "In"], "cartesian_positions_angstrom": [[2.019, 2.481, -17.284], [6.032, 2.48, -17.284], [2.019, 8.507, -17.165], [6.032, 8.508, -17.166], [6.032, 11.701, -17.029], [2.019, 11.701, -17.029], [2.02, 5.756, -16.73], [6.034, 5.756, -16.729], [8.038, 10.198, -15.792], [4.024, 10.198, -15.792], [4.026, 4.064, -15.723], [8.039, 4.064, -15.723], [8.038, 1.079, -15.7], [4.024, 1.078, -15.699], [8.04, 7.108, -15.261], [4.027, 7.108, -15.261], [2.018, 2.477, -14.525], [6.032, 2.477, -14.525], [6.031, 8.887, -14.433], [2.018, 8.888, -14.432], [6.029, 11.705, -14.285], [2.016, 11.705, -14.285], [2.017, 5.144, -14.0], [6.03, 5.144, -14.0], [4.024, 12.0, -12.947], [8.037, 12.0, -12.947], [8.038, 4.15, -12.893], [4.025, 4.15, -12.893], [8.037, 7.891, -12.811], [4.024, 7.892, -12.811], [8.039, 2.025, -11.501], [4.026, 2.025, -11.502], [4.025, 9.993, -11.447], [8.038, 9.992, -11.447], [8.035, 6.002, -11.272], [4.022, 6.002, -11.272], [2.018, 2.029, -10.041], [6.031, 2.029, -10.041], [2.018, 10.019, -9.997], [6.031, 10.018, -9.997], [2.015, 6.032, -9.86], [6.028, 6.032, -9.86], [2.014, 12.052, -8.594], [6.027, 12.052, -8.594], [6.026, 3.984, -8.519], [2.013, 3.984, -8.519], [6.026, 8.064, -8.493], [2.013, 8.064, -8.493], [8.032, 0.01, -7.147], [4.019, 0.01, -7.147], [4.019, 3.996, -7.097], [8.032, 3.996, -7.097], [4.019, 8.044, -7.078], [8.032, 8.044, -7.078], [4.014, 1.994, -5.681], [4.014, 6.017, -5.68], [4.014, 10.058, -5.682], [0.001, 1.994, -5.681], [0.001, 6.017, -5.68], [0.001, 10.058, -5.682], [6.02, 10.033, -4.257], [6.02, 2.007, -4.257], [6.02, 6.02, -4.257], [2.007, 10.033, -4.257], [2.007, 2.007, -4.257], [2.007, 6.02, -4.257], [6.02, 12.04, -2.838], [6.02, 4.013, -2.838], [6.02, 8.027, -2.838], [2.007, 12.04, -2.838], [2.007, 4.013, -2.838], [2.007, 8.027, -2.838], [0.0, 8.027, -1.419], [0.0, 0.0, -1.419], [0.0, 4.013, -1.419], [4.013, 8.027, -1.419], [4.013, 0.0, -1.419], [4.013, 4.013, -1.419], [0.0, 10.033, 0.0], [0.0, 2.007, 0.0], [0.0, 6.02, 0.0], [4.013, 10.033, 0.0], [4.013, 2.007, 0.0], [4.013, 6.02, 0.0], [2.007, 6.02, 1.419], [2.007, 10.033, 1.419], [2.007, 2.007, 1.419], [6.02, 6.02, 1.419], [6.02, 10.033, 1.419], [6.02, 2.007, 1.419], [2.007, 8.027, 2.838], [2.007, 12.04, 2.838], [2.007, 4.013, 2.838], [6.02, 8.027, 2.838], [6.02, 12.04, 2.838], [6.02, 4.013, 2.838], [4.013, 4.013, 4.257], [4.013, 8.027, 4.257], [4.013, 0.0, 4.257], [8.027, 4.013, 4.257], [8.027, 8.027, 4.257], [8.027, 0.0, 4.257], [4.01, 6.019, 5.73], [4.011, 10.03, 5.716], [4.009, 2.008, 5.61], [8.023, 6.019, 5.73], [8.024, 10.03, 5.716], [8.023, 2.008, 5.61], [2.002, 2.01, 6.979], [6.015, 2.01, 6.979], [2.003, 10.003, 7.178], [6.017, 10.003, 7.178], [2.001, 6.033, 7.206], [6.014, 6.033, 7.206], [2.004, 12.102, 8.486], [6.018, 12.102, 8.486], [2.005, 3.929, 8.53], [6.018, 3.93, 8.53], [1.997, 8.031, 8.687], [6.01, 8.032, 8.687], [-0.004, 0.724, 9.794], [4.01, 0.724, 9.794], [4.011, 3.24, 9.841], [-0.003, 3.24, 9.841], [4.001, 8.022, 10.139], [8.014, 8.022, 10.139], [6.002, 5.116, 11.416], [1.989, 5.115, 11.416], [6.002, 10.916, 11.407], [1.988, 10.916, 11.407], [8.008, 6.545, 12.081], [3.994, 6.545, 12.081], [3.995, 9.499, 12.128], [8.008, 9.5, 12.128], [8.006, 0.305, 12.189], [3.992, 0.305, 12.189], [3.994, 3.703, 12.262], [8.007, 3.703, 12.262], [1.986, 1.936, 13.257], [6.0, 1.936, 13.257], [6.001, 7.956, 13.414], [1.988, 7.956, 13.415], [6.003, 5.138, 13.913], [1.99, 5.139, 13.913], [6.002, 11.123, 13.901], [1.988, 11.122, 13.901], [8.008, 0.888, 15.0], [3.994, 0.887, 15.001], [8.008, 6.861, 15.047], [3.996, 6.861, 15.047], [8.008, 9.808, 15.08], [3.995, 9.808, 15.08], [8.009, 3.775, 15.092], [3.995, 3.775, 15.092], [6.001, 8.558, 16.352], [6.001, 2.538, 16.366], [1.988, 8.559, 16.352], [1.988, 2.538, 16.367], [6.002, 11.818, 16.667], [6.002, 5.792, 16.701], [1.989, 11.817, 16.667], [1.989, 5.792, 16.701], [3.995, 10.235, 17.8], [3.994, 4.219, 17.807], [8.008, 10.235, 17.8], [8.008, 4.219, 17.807], [3.995, 7.225, 17.994], [3.994, 1.202, 17.964], [8.008, 7.225, 17.994], [8.008, 1.202, 17.964], [6.001, 8.795, 19.113], [6.001, 2.786, 19.112], [1.988, 8.795, 19.112], [1.988, 2.786, 19.112], [6.001, 11.585, 19.433], [6.001, 5.575, 19.462], [1.988, 11.585, 19.433], [1.988, 5.575, 19.462], [3.994, 6.866, 20.734], [3.994, 0.848, 20.691], [8.008, 6.866, 20.734], [8.008, 0.848, 20.691], [3.994, 9.865, 20.708], [3.994, 3.869, 20.724], [8.008, 9.865, 20.708], [8.008, 3.869, 20.724], [6.0, 8.148, 22.001], [6.0, 2.152, 21.962], [1.987, 8.148, 22.001], [1.987, 2.152, 21.961], [6.001, 10.939, 22.292], [6.001, 4.939, 22.341], [1.988, 10.939, 22.292], [1.988, 4.939, 22.341], [3.993, 0.474, 23.402], [3.993, 6.505, 23.482], [8.006, 0.474, 23.402], [8.006, 6.505, 23.482], [3.994, 9.492, 23.614], [3.994, 3.502, 23.642], [8.007, 9.492, 23.614], [8.007, 3.502, 23.641], [6.001, 7.922, 24.789], [6.001, 1.925, 24.711], [1.988, 7.923, 24.789], [1.988, 1.924, 24.711], [6.001, 11.148, 25.046], [6.001, 5.171, 25.122], [1.988, 11.148, 25.046], [1.988, 5.171, 25.121], [3.996, 6.854, 26.479], [3.995, 0.857, 26.268], [8.009, 6.854, 26.479], [8.008, 0.857, 26.268], [3.995, 9.829, 26.33], [3.994, 3.897, 26.372], [8.007, 9.829, 26.33], [8.008, 3.898, 26.371]]}, "structure_relaxed_in_r2scan": {"lattice_angstrom": [[8.027, 0.0, 0.0], [0.0, 12.04, 0.0], [-4.043, 0.044, 44.789]], "species": ["Pd", "Pd", "Pd", "Pd", "In", "In", "In", "In", "Pd", "Pd", "Pd", "Pd", "Pd", "Pd", "Pd", "Pd", "In", "In", "In", "In", "Pd", "Pd", "Pd", "Pd", "Ge", "Ge", "Ge", "Ge", "Ge", "Ge", "Ge", "Ge", "Ge", "Ge", "Ge", "Ge", "Ge", "Ge", "Ge", "Ge", "Ge", "Ge", "Ge", "Ge", "Ge", "Ge", "Ge", "Ge", "Ge", "Ge", "Ge", "Ge", "Ge", "Ge", "Ge", "Ge", "Ge", "Ge", "Ge", "Ge", "Ge", "Ge", "Ge", "Ge", "Ge", "Ge", "Ge", "Ge", "Ge", "Ge", "Ge", "Ge", "Ge", "Ge", "Ge", "Ge", "Ge", "Ge", "Ge", "Ge", "Ge", "Ge", "Ge", "Ge", "Ge", "Ge", "Ge", "Ge", "Ge", "Ge", "Ge", "Ge", "Ge", "Ge", "Ge", "Ge", "Ge", "Ge", "Ge", "Ge", "Ge", "Ge", "Ge", "Ge", "Ge", "Ge", "Ge", "Ge", "Ge", "Ge", "Ge", "Ge", "Ge", "Ge", "Ge", "Ge", "Ge", "Ge", "Ge", "Ge", "Ge", "Ge", "Ge", "Ge", "Ge", "Ge", "Ge", "Ge", "Ge", "Ge", "Pd", "Pd", "Pd", "Pd", "Pd", "Pd", "Pd", "Pd", "In", "In", "In", "In", "Pd", "Pd", "Pd", "Pd", "Pd", "Pd", "Pd", "Pd", "In", "In", "In", "In", "Pd", "Pd", "Pd", "Pd", "In", "In", "In", "In", "Pd", "Pd", "Pd", "Pd", "Pd", "Pd", "Pd", "Pd", "In", "In", "In", "In", "Pd", "Pd", "Pd", "Pd", "In", "In", "In", "In", "Pd", "Pd", "Pd", "Pd", "Pd", "Pd", "Pd", "Pd", "In", "In", "In", "In", "Pd", "Pd", "Pd", "Pd", "Pd", "Pd", "Pd", "Pd", "In", "In", "In", "In", "Pd", "Pd", "Pd", "Pd", "Pd", "Pd", "Pd", "Pd", "In", "In", "In", "In"], "cartesian_positions_angstrom": [[2.018, 2.479, -17.301], [6.031, 2.479, -17.301], [2.017, 8.536, -17.173], [6.031, 8.536, -17.173], [6.031, 11.695, -17.02], [2.018, 11.695, -17.02], [2.018, 5.776, -16.7], [6.031, 5.777, -16.7], [8.037, 10.189, -15.821], [4.024, 10.189, -15.821], [4.025, 4.065, -15.74], [8.038, 4.065, -15.74], [8.037, 1.109, -15.739], [4.024, 1.109, -15.738], [8.038, 7.171, -15.315], [4.025, 7.171, -15.315], [2.018, 2.474, -14.526], [6.031, 2.474, -14.526], [6.03, 8.942, -14.404], [2.016, 8.942, -14.404], [6.03, 11.735, -14.283], [2.016, 11.735, -14.283], [2.017, 5.116, -13.987], [6.03, 5.116, -13.987], [4.023, 11.994, -12.932], [8.036, 11.994, -12.931], [8.037, 4.143, -12.879], [4.024, 4.143, -12.879], [8.033, 7.855, -12.834], [4.02, 7.855, -12.834], [8.034, 2.018, -11.489], [4.021, 2.018, -11.489], [4.021, 9.972, -11.448], [8.034, 9.972, -11.448], [8.032, 5.995, -11.262], [4.019, 5.995, -11.262], [2.014, 2.023, -10.031], [6.027, 2.023, -10.031], [2.013, 10.012, -9.995], [6.027, 10.012, -9.995], [2.012, 6.027, -9.849], [6.025, 6.027, -9.849], [2.012, 12.045, -8.594], [6.025, 12.045, -8.594], [6.024, 3.979, -8.516], [2.011, 3.979, -8.516], [6.024, 8.058, -8.494], [2.01, 8.058, -8.494], [8.031, 0.004, -7.15], [4.018, 0.004, -7.15], [4.017, 3.99, -7.096], [8.03, 3.99, -7.096], [4.017, 8.041, -7.081], [8.03, 8.041, -7.081], [4.014, 1.989, -5.682], [4.014, 6.013, -5.685], [4.014, 10.055, -5.685], [0.001, 1.989, -5.682], [0.001, 6.013, -5.685], [0.001, 10.055, -5.685], [6.02, 10.033, -4.257], [6.02, 2.007, -4.257], [6.02, 6.02, -4.257], [2.007, 10.033, -4.257], [2.007, 2.007, -4.257], [2.007, 6.02, -4.257], [6.02, 12.04, -2.838], [6.02, 4.013, -2.838], [6.02, 8.027, -2.838], [2.007, 12.04, -2.838], [2.007, 4.013, -2.838], [2.007, 8.027, -2.838], [0.0, 8.027, -1.419], [0.0, 0.0, -1.419], [0.0, 4.013, -1.419], [4.013, 8.027, -1.419], [4.013, 0.0, -1.419], [4.013, 4.013, -1.419], [0.0, 10.033, 0.0], [0.0, 2.007, 0.0], [0.0, 6.02, 0.0], [4.013, 10.033, 0.0], [4.013, 2.007, 0.0], [4.013, 6.02, 0.0], [2.007, 6.02, 1.419], [2.007, 10.033, 1.419], [2.007, 2.007, 1.419], [6.02, 6.02, 1.419], [6.02, 10.033, 1.419], [6.02, 2.007, 1.419], [2.007, 8.027, 2.838], [2.007, 12.04, 2.838], [2.007, 4.013, 2.838], [6.02, 8.027, 2.838], [6.02, 12.04, 2.838], [6.02, 4.013, 2.838], [4.013, 4.013, 4.257], [4.013, 8.027, 4.257], [4.013, 0.0, 4.257], [8.027, 4.013, 4.257], [8.027, 8.027, 4.257], [8.027, 0.0, 4.257], [4.011, 6.021, 5.719], [4.012, 10.031, 5.703], [4.012, 2.011, 5.633], [8.025, 6.021, 5.719], [8.025, 10.031, 5.703], [8.025, 2.011, 5.633], [2.005, 2.011, 7.017], [6.019, 2.011, 7.017], [2.005, 10.018, 7.15], [6.018, 10.018, 7.15], [2.004, 6.027, 7.18], [6.018, 6.027, 7.179], [2.008, 12.082, 8.511], [6.021, 12.082, 8.511], [2.007, 3.957, 8.555], [6.021, 3.957, 8.555], [2.0, 8.04, 8.656], [6.014, 8.04, 8.656], [0.001, 0.741, 9.831], [4.014, 0.741, 9.832], [4.013, 3.236, 9.889], [-0.0, 3.236, 9.889], [4.006, 8.06, 10.109], [8.019, 8.06, 10.109], [6.0, 5.134, 11.45], [1.986, 5.133, 11.45], [6.0, 10.922, 11.414], [1.987, 10.922, 11.414], [8.008, 6.608, 12.073], [3.995, 6.608, 12.073], [3.996, 9.463, 12.154], [8.009, 9.463, 12.154], [8.008, 0.236, 12.24], [3.994, 0.236, 12.24], [3.994, 3.806, 12.319], [8.007, 3.806, 12.319], [1.988, 1.95, 13.18], [6.001, 1.95, 13.181], [6.002, 7.958, 13.465], [1.988, 7.958, 13.466], [6.002, 5.16, 13.958], [1.989, 5.161, 13.958], [6.002, 11.132, 13.928], [1.989, 11.132, 13.929], [8.008, 0.892, 15.012], [3.994, 0.892, 15.012], [8.008, 6.847, 15.066], [3.995, 6.847, 15.066], [8.008, 9.807, 15.064], [3.995, 9.807, 15.064], [8.009, 3.73, 15.074], [3.995, 3.73, 15.074], [6.002, 8.539, 16.338], [6.001, 2.537, 16.383], [1.988, 8.539, 16.338], [1.988, 2.537, 16.383], [6.001, 11.823, 16.648], [6.002, 5.767, 16.7], [1.988, 11.823, 16.649], [1.988, 5.768, 16.7], [3.995, 10.209, 17.774], [3.995, 4.191, 17.803], [8.008, 10.209, 17.774], [8.008, 4.191, 17.803], [3.995, 7.2, 17.992], [3.995, 1.169, 17.986], [8.008, 7.2, 17.992], [8.008, 1.169, 17.986], [6.001, 8.775, 19.097], [6.001, 2.768, 19.112], [1.988, 8.776, 19.097], [1.988, 2.768, 19.112], [6.001, 11.559, 19.418], [6.001, 5.564, 19.451], [1.988, 11.559, 19.418], [1.988, 5.564, 19.451], [3.994, 6.861, 20.718], [3.994, 0.828, 20.688], [8.008, 6.861, 20.718], [8.008, 0.828, 20.688], [3.994, 9.838, 20.686], [3.994, 3.87, 20.708], [8.008, 9.838, 20.686], [8.008, 3.87, 20.708], [6.001, 8.137, 21.986], [6.001, 2.168, 21.936], [1.988, 8.137, 21.986], [1.988, 2.168, 21.936], [6.001, 10.942, 22.268], [6.001, 4.951, 22.327], [1.988, 10.942, 22.268], [1.988, 4.951, 22.327], [3.994, 0.5, 23.377], [3.995, 6.53, 23.461], [8.008, 0.5, 23.377], [8.008, 6.529, 23.461], [3.995, 9.51, 23.576], [3.994, 3.527, 23.621], [8.008, 9.51, 23.576], [8.008, 3.527, 23.621], [6.001, 7.921, 24.77], [6.001, 1.932, 24.686], [1.988, 7.921, 24.77], [1.988, 1.932, 24.686], [6.001, 11.142, 25.01], [6.001, 5.171, 25.096], [1.988, 11.142, 25.01], [1.988, 5.171, 25.096], [3.994, 6.832, 26.456], [3.994, 0.838, 26.228], [8.007, 6.832, 26.456], [8.007, 0.838, 26.228], [3.994, 9.812, 26.272], [3.994, 3.899, 26.346], [8.007, 9.812, 26.272], [8.008, 3.899, 26.346]]}}], "notes_on_the_results": {"notes": ["at hole barriers under 0.02 eV the Fermi level is inside r²SCAN's own valence band, whose holes may hold the barrier up", "in 1 of its 2 cells the two crystals have mixed, so the interface isn't abrupt: the barrier there is that of the mixed layer found, and not of the contact's own crystal and face, and the interface energy includes the heat of that reaction, as far as this thin cell and short search let it go", "the search could add or remove atoms at the chemical potentials given, as if from a reservoir, and the interface energy includes what that gained; had the two crystals been their only source, with pure elements left over, the same cells would give 0.92 J/m², or less if those elements reacted in turn"]}, "run_times": ["structure search with the learned potential PET-MAD, 2 runs (186 to 218 atoms): 728 to 909 s each on 16 vCPUs (Intel Xeon).", "r²SCAN relaxation in our DFT code, 2 runs (186 to 218 atoms): 208 to 581 s each on 60 vCPUs (AMD EPYC, Intel Xeon).", "r²SCAN single point in our DFT code (186 atoms): 494 s on 60 vCPUs (AMD EPYC).", "r²SCAN single point in our DFT code (218 atoms): 183 s on 60 vCPUs (AMD EPYC)."]}